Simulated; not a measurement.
{"formula": "ZnC4N6", "space_group": "Pnma", "property": "band gap under pressure", "method": {"name": "r²SCAN+rVV10, from cells of slightly less and more volume with the shape and atoms relaxed, at 0 K", "program": "dft", "known_error": "In our tests of r²SCAN on nine mostly stiff crystals without moments, the gap's dE/d ln V was on average 1.0 eV from the measured one and its dE/dP 7 meV per GPa, though a soft crystal's error per GPa can be many times that."}, "notes": ["Its molecules, chains or layers are only weakly bound to one another, so the modulus, and any slope per GPa, is rough.", "The remaining notes are on the crystal's structure and ground state.", "The gap in r²SCAN+rVV10 is typically 20 to 30% too narrow, by our tests."], "caution": "Some of these results are doubtful; see the notes after them.", "structure": {"cell": {"a": 7.659, "b": 7.6, "c": 11.332}, "sites": [["Zn", "4c", 0.2163, 0.25, 0.1558], ["C", "4c", 0.0643, 0.25, 0.478], ["C", "4c", 0.3627, 0.25, 0.4724], ["C", "8d", 0.2258, 0.1007, 0.7755], ["N", "4c", 0.0042, 0.25, 0.0649], ["N", "4c", 0.1612, 0.25, 0.8039], ["N", "4c", 0.2155, 0.25, 0.5259], ["N", "4c", 0.4188, 0.25, 0.0525], ["N", "8d", 0.2261, 0.0425, 0.2569]], "relaxed_in": "r²SCAN+rVV10", "starting_structure": "a measured one from the Crystallography Open Database"}, "values": {"gap_slope_with_pressure_meV_per_GPa": -97.3, "gap_slope_with_log_volume_eV": 1.47, "least_direct_gap_slope_with_log_volume_eV": 2.0, "hydrostatic_bulk_modulus_GPa": 15.1}, "ground_state": {"method": "r²SCAN+rVV10", "program": "dft", "energy_above_hull_meV_per_atom": 293, "band_gap_eV": 5.13, "magnetic_order": "none"}, "notes_on_the_results": {"notes": ["With 2% less and more volume (steps of 0.02 in ln V), and the shape and atoms relaxed, the pressure changes by +0.34 and −0.27 GPa, which is a bulk modulus of 15.1 GPa. Each 1% of volume changes a by 0.09%, b by 0.19% and c by 0.72%.", "The r²SCAN+rVV10 gap changes by −29 meV when squeezed and by +29 meV when stretched, so dE/d ln V is 1.47 eV and dE/dP is −97.3 meV per GPa.", "The least direct gap changes by −39 meV when squeezed and by +41 meV when stretched, so its dE/d ln V is 2.00 eV and its dE/dP is −132.8 meV per GPa.", "Its elastic constants didn't settle whether the structure is mechanically stable, and these results are for it with its symmetry kept."]}, "run_times": {"this_property": ["r²SCAN+rVV10 relaxation in a fixed cell, 6 runs (44 atoms, 72 k-points): from 42 s (1 step) to 5.7 min (6 steps) on 16 vCPUs, summing to 20 min.", "r²SCAN+rVV10 single point with band energies, 3 runs (44 atoms, 18 k-points, bands at 36 k-points): 43 to 44 s each on 16 vCPUs, summing to 2.2 min.", "Together these used 6.0 vCPU-hours."]}}